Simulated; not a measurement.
{"material": "Zn(0001) on SiC(11−20) (4H structure)", "family": "metal films on covalent crystals", "design": {"metal": "Zn(0001)", "substrate": "4H-SiC(11-20)"}, "interface": "Zn(0001) on SiC(11−20) (4H structure)", "metal_structure": "hcp", "model": "A clean film on a clean face, at 0 K. It is strained to a common cell with at least six of its atoms to a layer, and never to a smaller one or a multiple of that, even where the two lattices match, so it usually meets the face at many different sites. The work of adhesion is the work to part them, or twice the metal's surface energy if that is less. The contact angle follows from it by the Young–Dupré equation.", "method": "r²SCAN+rVV10 with PAW at 450 eV, in the DFT code. The learned potential PET-MAD searched for the face's reconstruction and the film's placing, and DFT relaxed the lowest that it found, with the ceramic's lower half held and the film's outer layers rigid. There is no dipole correction. Each material's crystal and surface energy, and an insulator's band edges, were calculated once beforehand, and aren't among this design's timed runs.", "check_against_measurements": {"summary": "This method failed its check. The work of adhesion was compared with published wetting, mostly read at second hand. Nearly all is of liquid drops, whose works were divided by 0.78, the median ratio of the liquids' measured tensions to the calculated surface energies. On 27 pairs, changes were 0.65 J/m² off, where 0.45 was allowed and predicting none gives 0.61, and the values were 0.7 J/m² too high on average, perhaps because the measured faces were oxidised. Changes of metal on one crystal were 0.44 off, against 0.70, and changes of crystal 0.92, against 0.36. The angle was not scored, and the height and the barrier are unchecked. Only six of the listed crystals were compared, and no film of Sb, Bi or a compound.", "properties": {}}, "caution": "Some of these results are doubtful; see the notes after them.", "work_of_adhesion_J_per_m2": 1.15, "work_to_part_J_per_m2": 1.52, "work_to_part_before_sides_relax_J_per_m2": 2.87, "work_to_part_by_PET_MAD_J_per_m2": 1.41, "given_back_as_sides_relax_J_per_m2": {"film": 0.86, "ceramic": 0.49}, "contact_angle_degrees": 0, "metal_surface_energy_J_per_m2": 0.58, "ceramic_surface_energy_mean_of_both_faces_J_per_m2": 3.26, "first_layer_above_highest_ceramic_atom_angstrom": 2.2, "first_layer_to_nearest_ceramic_atom": {"Zn–Si": {"least_angstrom": 2.57, "mean_angstrom": 2.87, "film_atoms": 18, "film_atoms_near_the_least": 10, "near_means_within_angstrom": 0.35}, "Zn–C": {"least_angstrom": 2.02, "mean_angstrom": 2.68, "film_atoms": 18, "film_atoms_near_the_least": 8, "near_means_within_angstrom": 0.35}}, "in_the_top_angstrom_of_a_cell_of_the_bare_face": "4 C and 4 Si", "area_angstrom2": 107.2, "film_principal_strains": [0.0386, -0.0334], "angle_as_laid_between_film_shortest_in_plane_bond_and_face_shortest_repeat_degrees": 0.0, "k_mesh": [5, 2, 1], "electron_barrier_with_HSE06_edges_eV": 1.44, "ceramic_HSE06_gap_on_its_mesh_eV": 3.14, "barrier_range_over_the_middle_atoms_eV": 0.25, "barrier_definition": "The bulk's HSE06 conduction edge, lined up on the electrostatic potential at the slab's middle atoms, less the slab's r²SCAN+rVV10 Fermi level. The range is the span of those atoms' line-ups. That span is between single sites of a thin, relaxed slab, and isn't the mean's error. In 173 test designs the innermost atoms alone moved the mean by at most about 0.25 eV.", "bulk_HSE06_and_r2SCAN_edges_seconds_on_16_CPUs": 20, "crystals": ["SiC is indexed in P63mc, with a = 3.075 Å, c = 10.067 Å, as DFT relaxed it. It started from the Materials Project's entry mp-11714, which PET-MAD relaxed first."], "structure_relaxed_by_PET_MAD": {"cell_angstrom": [[5.326, 0.0, 0.0], [0.0, 20.133, 0.0], [0.0, 0.0, 28.407]], "elements": ["Si", "Si", "Si", "Si", "Si", "Si", "Si", "Si", "C", "C", "C", "C", "C", "C", "C", "C", "Si", "Si", "Si", "Si", "Si", "Si", "Si", "Si", "C", "C", "C", "C", "C", "C", "C", "C", "Si", "Si", "Si", "Si", "Si", "Si", "Si", "Si", "C", "C", "C", "C", "C", "C", "C", "C", "Si", "Si", "Si", "Si", "Si", "Si", "C", "C", "C", "C", "C", "C", "Si", "Si", "C", "C", "Si", "Si", "Si", "Si", "Si", "Si", "Si", "Si", "C", "C", "C", "C", "C", "C", "C", "C", "Si", "Si", "Si", "Si", "C", "C", "C", "C", "Si", "Si", "Si", "Si", "C", "C", "C", "C", "Zn", "Zn", "Zn", "Zn", "Zn", "Zn", "Zn", "Zn", "Zn", "Zn", "Zn", "Zn", "Zn", "Zn", "Zn", "Zn", "Zn", "Zn", "Zn", "Zn", "Zn", "Zn", "Zn", "Zn", "Zn", "Zn", "Zn", "Zn", "Zn", "Zn", "Zn", "Zn", "Zn", "Zn", "Zn", "Zn", "Zn", "Zn", "Zn", "Zn", "Zn", "Zn", "Zn", "Zn", "Zn", "Zn", "Zn", "Zn", "Zn", "Zn", "Zn", "Zn", "Zn", "Zn", "Zn", "Zn", "Zn", "Zn", "Zn", "Zn", "Zn", "Zn", "Zn", "Zn", "Zn", "Zn", "Zn", "Zn", "Zn", "Zn", "Zn", "Zn"], "positions_angstrom": [[2.496, 9.962, 5.727], [2.496, 20.029, 5.727], [2.832, 4.929, 5.728], [2.832, 14.996, 5.728], [4.251, 7.463, 5.771], [4.251, 17.53, 5.771], [1.077, 2.43, 5.772], [1.077, 12.497, 5.772], [2.67, 8.221, 5.5], [2.67, 18.287, 5.5], [2.658, 3.188, 5.5], [2.658, 13.254, 5.5], [4.407, 5.729, 5.589], [4.407, 15.796, 5.589], [0.92, 0.696, 5.589], [0.92, 10.763, 5.589], [5.321, 10.085, 7.027], [5.321, 0.018, 7.027], [0.006, 5.052, 7.027], [0.006, 15.118, 7.027], [1.783, 7.565, 6.996], [1.783, 17.632, 6.996], [3.544, 2.532, 6.996], [3.544, 12.598, 6.996], [0.022, 8.208, 7.049], [0.022, 18.274, 7.049], [5.305, 3.175, 7.049], [5.305, 13.241, 7.049], [1.762, 5.681, 7.034], [1.762, 15.748, 7.034], [3.565, 0.648, 7.034], [3.565, 10.714, 7.034], [2.663, 10.066, 8.603], [2.663, -0.0, 8.603], [2.663, 5.033, 8.603], [2.663, 15.1, 8.603], [4.438, 7.549, 8.603], [4.438, 17.616, 8.603], [0.888, 2.516, 8.603], [0.888, 12.583, 8.603], [2.663, 8.18, 8.603], [2.663, 18.246, 8.603], [2.663, 3.146, 8.603], [2.663, 13.213, 8.603], [4.438, 5.656, 8.603], [4.438, 15.723, 8.603], [0.888, 0.623, 8.603], [0.888, 10.69, 8.603], [-0.002, 10.074, 10.15], [-0.001, -0.007, 10.127], [0.001, 5.041, 10.148], [0.001, 15.102, 10.147], [1.772, 7.551, 10.142], [1.77, 17.606, 10.126], [-0.006, 8.179, 10.146], [-0.0, 18.243, 10.126], [0.004, 3.153, 10.135], [0.003, 13.216, 10.143], [1.78, 5.657, 10.133], [1.777, 15.72, 10.133], [3.56, 2.514, 10.13], [3.553, 12.587, 10.15], [3.557, 0.628, 10.112], [3.546, 10.694, 10.137], [2.658, 10.086, 11.693], [2.664, -0.011, 11.635], [2.661, 5.035, 11.687], [2.666, 15.113, 11.69], [4.431, 7.556, 11.706], [4.437, 17.614, 11.669], [0.903, 2.5, 11.657], [0.891, 12.603, 11.701], [2.661, 8.197, 11.706], [2.669, 18.247, 11.663], [2.665, 3.149, 11.7], [2.664, 13.233, 11.716], [4.431, 5.652, 11.726], [4.437, 15.731, 11.705], [0.903, 0.622, 11.663], [0.892, 10.717, 11.705], [5.278, 10.077, 13.207], [5.299, 20.103, 13.175], [0.057, 4.966, 13.216], [0.043, 15.1, 13.229], [-0.019, 8.236, 13.197], [0.0, 18.263, 13.159], [5.348, 3.1, 13.188], [5.342, 13.247, 13.223], [1.677, 7.522, 13.156], [1.721, 17.612, 13.152], [3.622, 2.429, 13.143], [3.615, 12.58, 13.212], [1.732, 5.691, 13.137], [1.763, 15.769, 13.175], [3.569, 0.604, 13.116], [3.558, 10.74, 13.175], [6.305, 2.022, 14.679], [3.15, 1.654, 16.028], [1.797, 3.878, 16.264], [4.361, 3.772, 15.395], [2.841, 5.729, 14.871], [1.784, 7.954, 15.815], [5.506, 5.925, 15.938], [4.29, 7.951, 14.959], [2.621, 10.244, 14.898], [0.924, 12.531, 14.896], [5.503, 10.242, 15.818], [3.424, 12.933, 15.858], [2.702, 15.176, 14.856], [-0.874, 17.649, 14.869], [5.039, 15.393, 15.821], [2.021, 17.712, 15.827], [0.116, 20.082, 15.843], [2.634, 19.77, 14.65], [1.305, 0.156, 18.211], [3.955, 0.182, 18.077], [2.468, 2.496, 18.38], [5.284, 2.369, 17.463], [3.529, 4.847, 18.05], [2.149, 7.134, 18.257], [0.798, 4.799, 18.375], [4.751, 7.103, 18.175], [3.459, 9.26, 17.3], [1.891, 11.492, 17.472], [0.725, 9.325, 18.226], [4.488, 11.479, 18.122], [2.968, 13.697, 18.315], [1.721, 15.812, 17.476], [0.39, 13.629, 17.512], [4.277, 15.908, 18.321], [2.722, 18.071, 18.307], [-0.018, 18.045, 17.41], [5.181, 1.052, 20.537], [2.518, 1.052, 20.537], [1.039, 3.29, 20.537], [3.702, 3.29, 20.537], [2.222, 5.526, 20.537], [0.743, 7.764, 20.537], [4.885, 5.526, 20.537], [3.406, 7.764, 20.537], [1.927, 10.0, 20.537], [0.447, 12.238, 20.537], [4.589, 10.0, 20.537], [3.11, 12.238, 20.537], [1.631, 14.475, 20.537], [0.151, 16.712, 20.537], [4.294, 14.475, 20.537], [2.814, 16.712, 20.537], [1.335, 18.949, 20.537], [3.998, 18.949, 20.537], [1.236, 0.307, 22.907], [3.899, 0.307, 22.907], [2.42, 2.544, 22.907], [5.082, 2.544, 22.907], [3.603, 4.781, 22.907], [2.124, 7.018, 22.907], [0.94, 4.781, 22.907], [4.787, 7.018, 22.907], [3.307, 9.255, 22.907], [1.828, 11.492, 22.907], [0.644, 9.255, 22.907], [4.491, 11.492, 22.907], [3.011, 13.729, 22.907], [1.532, 15.966, 22.907], [0.349, 13.729, 22.907], [4.195, 15.966, 22.907], [2.716, 18.203, 22.907], [0.053, 18.203, 22.907]]}, "structure_relaxed_by_DFT": {"cell_angstrom": [[5.326, 0.0, 0.0], [0.0, 20.133, 0.0], [0.0, 0.0, 28.407]], "elements": ["Si", "Si", "Si", "Si", "Si", "Si", "Si", "Si", "C", "C", "C", "C", "C", "C", "C", "C", "Si", "Si", "Si", "Si", "Si", "Si", "Si", "Si", "C", "C", "C", "C", "C", "C", "C", "C", "Si", "Si", "Si", "Si", "Si", "Si", "Si", "Si", "C", "C", "C", "C", "C", "C", "C", "C", "Si", "Si", "Si", "Si", "Si", "Si", "C", "C", "C", "C", "C", "C", "Si", "Si", "C", "C", "Si", "Si", "Si", "Si", "Si", "Si", "Si", "Si", "C", "C", "C", "C", "C", "C", "C", "C", "Si", "Si", "Si", "Si", "C", "C", "C", "C", "Si", "Si", "Si", "Si", "C", "C", "C", "C", "Zn", "Zn", "Zn", "Zn", "Zn", "Zn", "Zn", "Zn", "Zn", "Zn", "Zn", "Zn", "Zn", "Zn", "Zn", "Zn", "Zn", "Zn", "Zn", "Zn", "Zn", "Zn", "Zn", "Zn", "Zn", "Zn", "Zn", "Zn", "Zn", "Zn", "Zn", "Zn", "Zn", "Zn", "Zn", "Zn", "Zn", "Zn", "Zn", "Zn", "Zn", "Zn", "Zn", "Zn", "Zn", "Zn", "Zn", "Zn", "Zn", "Zn", "Zn", "Zn", "Zn", "Zn", "Zn", "Zn", "Zn", "Zn", "Zn", "Zn", "Zn", "Zn", "Zn", "Zn", "Zn", "Zn", "Zn", "Zn", "Zn", "Zn", "Zn", "Zn"], "positions_angstrom": [[2.496, 9.962, 5.727], [2.496, 20.029, 5.727], [2.832, 4.929, 5.728], [2.832, 14.996, 5.728], [4.251, 7.463, 5.771], [4.251, 17.53, 5.771], [1.077, 2.43, 5.772], [1.077, 12.497, 5.772], [2.67, 8.221, 5.5], [2.67, 18.287, 5.5], [2.658, 3.188, 5.5], [2.658, 13.254, 5.5], [4.407, 5.729, 5.589], [4.407, 15.796, 5.589], [0.92, 0.696, 5.589], [0.92, 10.763, 5.589], [5.321, 10.085, 7.027], [5.321, 0.018, 7.027], [0.006, 5.052, 7.027], [0.006, 15.118, 7.027], [1.783, 7.565, 6.996], [1.783, 17.632, 6.996], [3.544, 2.532, 6.996], [3.544, 12.598, 6.996], [0.022, 8.208, 7.049], [0.022, 18.274, 7.049], [5.305, 3.175, 7.049], [5.305, 13.241, 7.049], [1.762, 5.681, 7.034], [1.762, 15.748, 7.034], [3.565, 0.648, 7.034], [3.565, 10.714, 7.034], [2.663, 10.066, 8.603], [2.663, -0.0, 8.603], [2.663, 5.033, 8.603], [2.663, 15.1, 8.603], [4.438, 7.549, 8.603], [4.438, 17.616, 8.603], [0.888, 2.516, 8.603], [0.888, 12.583, 8.603], [2.663, 8.18, 8.603], [2.663, 18.246, 8.603], [2.663, 3.146, 8.603], [2.663, 13.213, 8.603], [4.438, 5.656, 8.603], [4.438, 15.723, 8.603], [0.888, 0.623, 8.603], [0.888, 10.69, 8.603], [-0.002, 10.076, 10.154], [0.0, -0.005, 10.124], [-0.002, 5.043, 10.148], [0.002, 15.104, 10.147], [1.769, 7.558, 10.143], [1.773, 17.61, 10.124], [-0.009, 8.181, 10.143], [0.002, 18.247, 10.126], [-0.001, 3.154, 10.135], [0.005, 13.22, 10.142], [1.775, 5.661, 10.128], [1.777, 15.726, 10.129], [3.556, 2.518, 10.128], [3.555, 12.592, 10.146], [3.559, 0.633, 10.102], [3.548, 10.7, 10.131], [2.652, 10.087, 11.688], [2.66, -0.011, 11.62], [2.656, 5.042, 11.686], [2.675, 15.123, 11.688], [4.414, 7.559, 11.701], [4.438, 17.619, 11.674], [0.899, 2.497, 11.657], [0.906, 12.601, 11.696], [2.65, 8.201, 11.7], [2.673, 18.254, 11.656], [2.655, 3.156, 11.693], [2.671, 13.247, 11.708], [4.428, 5.655, 11.715], [4.443, 15.74, 11.7], [0.901, 0.623, 11.652], [0.891, 10.72, 11.703], [5.263, 10.072, 13.211], [5.291, 20.108, 13.165], [0.064, 4.964, 13.202], [0.068, 15.1, 13.211], [-0.044, 8.233, 13.183], [0.001, 18.264, 13.17], [5.342, 3.091, 13.194], [5.362, 13.253, 13.205], [1.665, 7.542, 13.166], [1.728, 17.626, 13.15], [3.614, 2.418, 13.122], [3.637, 12.585, 13.186], [1.742, 5.698, 13.143], [1.784, 15.783, 13.168], [3.56, 0.597, 13.085], [3.551, 10.754, 13.15], [6.256, 1.943, 14.705], [3.171, 1.654, 16.051], [1.884, 3.861, 16.162], [4.469, 3.779, 15.429], [2.936, 5.729, 14.83], [1.859, 8.023, 15.721], [5.652, 5.936, 15.991], [4.414, 7.928, 15.025], [2.687, 10.333, 14.937], [0.864, 12.705, 15.012], [5.525, 10.302, 15.759], [3.488, 12.905, 15.815], [2.593, 15.217, 14.934], [-0.756, 17.631, 14.94], [5.023, 15.255, 15.745], [2.014, 17.71, 15.826], [-0.053, 20.047, 15.853], [2.726, 19.782, 14.698], [1.246, 0.143, 18.189], [3.894, 0.205, 18.128], [2.433, 2.498, 18.336], [5.323, 2.339, 17.416], [3.581, 4.788, 18.029], [2.172, 7.086, 18.173], [0.841, 4.759, 18.309], [4.775, 7.09, 18.173], [3.507, 9.257, 17.269], [1.92, 11.5, 17.426], [0.796, 9.294, 18.127], [4.5, 11.458, 18.124], [2.955, 13.71, 18.26], [1.638, 15.831, 17.459], [0.355, 13.619, 17.544], [4.238, 15.914, 18.254], [2.665, 18.083, 18.301], [-0.035, 18.053, 17.458], [5.196, 1.044, 20.453], [2.533, 1.044, 20.453], [1.054, 3.281, 20.453], [3.717, 3.281, 20.453], [2.238, 5.518, 20.453], [0.758, 7.755, 20.453], [4.9, 5.518, 20.453], [3.421, 7.755, 20.453], [1.942, 9.992, 20.453], [0.462, 12.229, 20.453], [4.604, 9.992, 20.453], [3.125, 12.229, 20.453], [1.646, 14.466, 20.453], [0.166, 16.703, 20.453], [4.309, 14.466, 20.453], [2.829, 16.703, 20.453], [1.35, 18.94, 20.453], [4.013, 18.94, 20.453], [1.251, 0.298, 22.824], [3.914, 0.298, 22.824], [2.435, 2.536, 22.824], [5.098, 2.536, 22.824], [3.618, 4.772, 22.824], [2.139, 7.01, 22.824], [0.955, 4.772, 22.824], [4.802, 7.01, 22.824], [3.322, 9.247, 22.824], [1.843, 11.484, 22.824], [0.66, 9.247, 22.824], [4.506, 11.484, 22.824], [3.026, 13.721, 22.824], [1.547, 15.958, 22.824], [0.364, 13.721, 22.824], [4.21, 15.958, 22.824], [2.731, 18.195, 22.824], [0.068, 18.195, 22.824]]}, "work_of_adhesion_is_capped": "The calculated work to part is larger than the metal's own work of cohesion, so the work of adhesion is the latter. The work to part is the interface's, and a margin of under about 0.1 J/m² doesn't settle which would break first.", "notes_on_the_results": {"warnings": ["The first layer's atoms have moved sideways against one another by 0.9 Å in rms, so that layer has turned or rearranged under the rest of the film, and the results are for that structure. In PET-MAD this placing takes 1.41 J/m² to part, against a median of 1.38 for all 16.", "The first layer has been pulled out of shape. For 1 of its 18 Zn, the nearest atom of the film's other layers is 3.67 Å away, against 2.80 Å as it was laid. Parting the film just behind that layer wasn't calculated.", "Relaxed from where they part, the two sides would give 1.58 J/m². The work to part is less, since a side lies lower when it's relaxed as it was first made."]}, "run_times": ["search of a film's placings with PET-MAD (168 atoms): 262 s on 16 vCPUs (AMD EPYC).", "r²SCAN+rVV10 relaxation of a slab, 5 runs (72 to 168 atoms): 166 to 1,580 s each on 16 vCPUs (AMD EPYC, Intel Xeon).", "r²SCAN+rVV10 levels of a slab (168 atoms): 204 s on 16 vCPUs (Intel Xeon)."]}